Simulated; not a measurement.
{"material": "amorphous Ge₁₃S₅₀Te₃₇", "nominal_atomic_percent": {"Ge": 13.0, "S": 50.0, "Te": 37.0}, "how_its_cells_were_made": "A learned potential (a NEP) cooled 6 melts of about 100 atoms (starting temperature 1200 K) at 0.7 K/ps, under 0.3 GPa, and another, PET-MAD, annealed them. VASP, in r²SCAN+rVV10 without spin, then relaxed each glass's atoms and volume at 0 K. The melts were cooled under a load, which was chosen to bring six trial glasses near their measured densities. So fast a quench leaves more disorder than a real glass has, and the composition may really crystallise or unmix.", "cell": "Number 1 of 5. One cell's values scatter about the glass's.", "atoms_in_the_cell": {"Ge": 13, "S": 50, "Te": 37}, "structure": {"method": "A learned potential's quench, last relaxed in r²SCAN+rVV10 by our DFT code.", "cubic_cell_side_angstrom": 14.475, "positions_angstrom": {"Ge": [[14.03, 12.16, 6.01], [6.27, 5.94, 12.62], [4.27, 9.1, 8.7], [4.21, 7.09, 5.79], [1.58, 12.13, 3.24], [1.76, 8.31, 10.97], [13.27, 6.02, 3.52], [1.88, 6.87, 4.19], [11.26, 5.26, 5.51], [6.66, 14.36, 7.34], [5.46, 12.3, 9.12], [2.26, 11.54, 10.07], [6.93, 4.07, 9.87]], "S": [[12.01, 13.06, 6.56], [8.53, 0.24, 6.21], [4.72, 1.43, 2.54], [1.22, 4.93, 1.65], [13.51, 5.21, 5.6], [5.22, 7.93, 12.72], [11.09, 6.39, 3.56], [5.86, 10.23, 9.86], [3.92, 2.83, 1.36], [3.09, 11.55, 4.74], [7.61, 5.48, 14.32], [7.27, 7.92, 3.24], [5.53, 8.41, 7.0], [3.79, 7.87, 3.71], [10.98, 5.76, 13.06], [2.69, 10.53, 8.1], [7.09, 13.8, 9.48], [5.08, 5.03, 5.55], [7.27, 6.15, 10.61], [7.6, 5.9, 3.49], [14.32, 8.6, 10.06], [1.56, 14.4, 2.99], [4.45, 4.63, 12.79], [2.03, 4.7, 3.51], [12.06, 0.33, 5.51], [13.69, 4.5, 1.92], [5.47, 1.74, 6.99], [10.61, 3.11, 5.36], [0.77, 4.35, 8.61], [14.05, 10.14, 6.98], [12.36, 9.59, 1.19], [5.36, 12.57, 6.91], [13.94, 11.75, 3.79], [3.77, 13.18, 10.3], [7.23, 2.62, 11.52], [7.1, 5.43, 5.43], [10.88, 2.58, 10.69], [8.14, 12.87, 0.49], [4.81, 4.34, 9.17], [1.26, 13.46, 6.61], [8.28, 3.51, 8.2], [1.81, 6.92, 12.76], [10.36, 10.04, 7.34], [0.08, 7.84, 3.28], [2.58, 10.21, 11.84], [5.09, 8.36, 0.24], [10.09, 6.28, 7.02], [2.07, 6.86, 6.42], [3.43, 7.35, 9.77], [5.28, 11.7, 13.47]], "Te": [[8.68, 8.81, 5.15], [2.62, 13.74, 13.95], [11.55, 2.31, 14.17], [14.11, 7.28, 13.68], [10.23, 3.51, 1.73], [7.29, 1.34, 4.3], [10.45, 12.24, 3.34], [0.57, 0.23, 8.7], [2.17, 2.03, 14.05], [9.34, 7.13, 14.18], [8.92, 10.33, 10.89], [14.12, 10.28, 14.18], [4.77, 11.17, 2.92], [1.89, 2.95, 6.9], [8.09, 13.59, 12.66], [11.42, 10.93, 11.86], [8.13, 11.38, 4.5], [1.66, 3.6, 10.72], [4.94, 2.28, 12.3], [12.38, 7.21, 11.51], [13.0, 0.71, 1.45], [10.81, 13.7, 12.26], [8.76, 1.1, 2.05], [10.38, 4.42, 9.0], [10.93, 0.56, 9.38], [14.3, 12.36, 10.0], [5.27, 13.65, 0.45], [12.02, 2.23, 7.16], [6.68, 10.26, 0.42], [3.28, 0.7, 4.45], [13.89, 13.42, 14.1], [3.81, 2.16, 8.98], [0.11, 1.51, 11.65], [12.11, 9.23, 5.91], [2.47, 10.66, 1.26], [10.46, 11.2, 0.8], [9.78, 8.43, 9.15]]}}, "density": {"method": "The volume that VASP's r²SCAN+rVV10 gave after the learned potential's quench.", "known_error": "It was about 4% under the measured density in 32 chalcogenide glasses and films.", "g_per_cm3": 3.98}, "thermal_conductivity": {"method": "Calculated by the harmonic theory of Allen and Feldman, in r²SCAN+rVV10 without spin, by our plane-wave PAW DFT code. That relaxed the cell's atoms again at its volume, to 0.003 eV/Å, and found its force constants by perturbation theory, at 300 eV and Γ. They were interpolated to 4×4×4 wavevectors. The long-ranged forces of the Born charges are left out in this cell, where the filled and empty levels at that k-point, which may be a defect's, lie within 0.5 eV, and the levels there are smeared by 0.05 eV. A mode's diffusivity sums its couplings to the others by the heat flux, and we gave that sum's delta function a Gaussian's standard deviation of 0.44 meV, which is four spacings of the lower half of the modes. The modes have Bose–Einstein statistics, and the structure is frozen at every temperature. Anharmonicity, the long free paths of sound waves, any electrons' heat and a film's interfaces are left out.", "known_error": "It usually reads low, and it failed its check on changes. For about 35 chalcogenide glasses and films at room temperature, it gave a median of about 0.75 of the measured value, and 0.6 to 1.15 for eight in ten. Most bulk selenides read about 0.7, as did Ge₂Sb₂Te₅, the best-measured film, while one laboratory's films and two Te-rich glasses mostly read high. It followed the changes among bulk Ge–Ga–Se glasses, but among like tellurides it did worse than assuming none. Other temperatures are unchecked, and many such glasses soften or crystallise below 600 K.", "cautions": ["Some of these results are doubtful; see the notes after them."], "at_300_k_w_per_m_k": 0.132, "along_x_y_and_z_at_300_k_w_per_m_k": [0.152, 0.125, 0.121], "by_temperature_w_per_m_k": {"100 K": 0.122, "150 K": 0.128, "200 K": 0.13, "250 K": 0.132, "300 K": 0.132, "400 K": 0.133, "500 K": 0.134, "600 K": 0.134}, "notes_on_the_results": {"cautions": ["In this cell, some interpolated modes away from Γ are imaginary, and are left out."]}}, "notes_on_the_results": {"remarks": ["One melt gave no relaxation. The relaxation stalled."]}, "run_times": ["r²SCAN+rVV10 relaxation, perturbation theory and Allen–Feldman sums in our DFT code (100 atoms): 754 s on 16 vCPUs (AMD EPYC)."]}